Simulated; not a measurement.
{"formula": "WIr5Ga4", "space_group": "P4/mmm", "property": "relaxed structure and formation energy", "method": {"name": "r²SCAN", "program": "our DFT code", "known_error": "On alloys and other crystals with few anions or none in our tests, it missed measured formation enthalpies by 0.05 eV per atom and volumes by 1.5% on average. Its competing phases and elements may have used any of our builds. Put on one zero, their energies agreed within 0.13 meV per atom in nine of ten, but about one magnetic run in fifty ended in another state."}, "notes": ["A learned potential took the relaxation's first steps, and DFT finished it. No distortion of lower symmetry was looked for, except any that an order of spins or orbitals brings, so the crystal may be unstable against one.", "The values with spin–orbit coupling rest on a further run, with no atom moved. All the others leave it out. In our tests on six compounds, our DFT code and VASP differed by 0.01 eV per atom on average in the coupling's effect on the formation energy.", "The hull is built from a list of measured and predicted phases of these elements, in the same method. Most of those were relaxed by a learned potential and then loosely by DFT, which in a few left the potential's cell as it was.", "In our tests the cohesive energies of 22 transition metals missed by 0.4 eV per atom on average, and a compound carries its elements' errors in proportion.", "The states at the Fermi level are averaged over about 0.1 eV.", "A label such as Ir1 counts that element's sites, in the structure's order.", "The formation energy is relative to bcc W, fcc Ir and α-Ga.", "Our list of phases has no other structure of this formula, so none was compared."], "structure": {"cell": {"a": 2.887, "c": 16.861}, "sites": [["W", "1a", 0, 0, 0], ["Ir", "1d", 0.5, 0.5, 0.5], ["Ir", "2h", 0.5, 0.5, 0.1093], ["Ir", "2h", 0.5, 0.5, 0.3044], ["Ga", "2g", 0, 0, 0.2089], ["Ga", "2g", 0, 0, 0.4028]], "relaxed_in": "r²SCAN", "before_relaxation": {"source": "a calculated one from the Alexandria database", "space_group": "P4/mmm", "cell": {"a": 2.914, "c": 17.08}, "sites": [["W", "1a", 0, 0, 0], ["Ir", "1d", 0.5, 0.5, 0.5], ["Ir", "2h", 0.5, 0.5, 0.1079], ["Ir", "2h", 0.5, 0.5, 0.3042], ["Ga", "2g", 0, 0, 0.2091], ["Ga", "2g", 0, 0, 0.4027]]}}, "values": {"formation_energy_eV_per_atom": -0.398, "energy_above_hull_meV_per_atom": 66, "cohesive_energy_eV_per_atom": 5.89, "band_gap_eV": 0.0, "states_at_fermi_level_per_eV_per_atom": 0.34, "unenhanced_sommerfeld_coefficient_mJ_per_K2_per_mol_of_atoms": 0.79, "density_g_per_cm3": 16.82, "volume_Å3_per_atom": 14.06, "magnetic_order": "none", "formation_energy_with_spin_orbit_eV_per_atom": -0.372, "band_gap_with_spin_orbit_eV": 0.0, "states_at_fermi_level_with_spin_orbit_per_eV_per_atom": 0.34, "dimensions_of_bonding": 3, "is_polar": false, "nearest_neighbours_Å": {"Ir–Ga": 2.6, "W–Ir": 2.75}, "neighbours": {"W": "8 Ir at 2.75 Å and 4 W at 2.89 Å [cuboctahedron]", "Ir1": "8 Ga at 2.62 Å and 4 Ir at 2.89 Å", "Ir2": "4 Ga at 2.64 Å, 4 W at 2.75 Å and 4 Ir at 2.89 Å", "Ir3": "8 Ga (4 at 2.60 and 4 at 2.63 Å) and 4 Ir at 2.89 Å", "Ga1": "8 Ir (4 at 2.60 and 4 at 2.64 Å) and 4 Ga at 2.89 Å", "Ga2": "8 Ir (4 at 2.62 and 4 at 2.63 Å) and 4 Ga at 2.89 Å"}, "shortest_distances_of_other_pairs_Å": {"W–Ga": 3.52}, "lowest_mixture_of_other_formulas": [{"formula": "Ir3Ga5", "space_group": "P-4n2", "share_of_atoms": 0.64, "formation_energy_eV_per_atom": -0.517, "structure_is_from": "the Materials Project"}, {"formula": "WIr3", "space_group": "P6_3/mmc", "share_of_atoms": 0.24, "formation_energy_eV_per_atom": -0.367, "structure_is_from": "the Materials Project"}, {"formula": "WIr2", "space_group": "Pnma", "share_of_atoms": 0.12, "formation_energy_eV_per_atom": -0.367, "structure_is_from": "Alexandria"}], "energy_above_that_mixture_meV_per_atom": 66}, "notes_on_the_results": {"notes": ["No lower state came from starting with parallel or opposed spins."]}, "run_times": {"relaxation_and_ground_state": ["The learned potential PET-MAD, first guess at the structure, which DFT may not use (10 atoms): 11 s on 4 vCPUs (AMD EPYC).", "Our DFT code, r²SCAN single point, 7 runs (10 atoms): from 5 s (288 k-points, light settings) to 13 s (288 k-points, spin-polarised, light settings) on 4 vCPUs, summing to 77 s.", "Our DFT code, r²SCAN single point, 4 runs (20 atoms, 144 k-points, spin-polarised, light settings): 17 to 31 s each on 16 vCPUs, summing to 88 s.", "Our DFT code, r²SCAN relaxation, 2 runs (10 atoms): 9 s (324 k-points, 6 steps) and 10 s (576 k-points, 4 steps) on 16 vCPUs (Intel Xeon).", "Our DFT code, r²SCAN single point with band energies (10 atoms, 392 k-points, bands at 175 k-points): 17 s on 16 vCPUs (Intel Xeon).", "Our DFT code, r²SCAN single point with density of states (10 atoms, 162 k-points, 1,296-point k-mesh for the density of states): 16 s on 4 vCPUs (AMD EPYC).", "Our DFT code, r²SCAN+SOC single point with density of states (10 atoms, 162 k-points, 1,296-point k-mesh for the density of states): 44 s on 16 vCPUs (Intel Xeon).", "Together these used 52 vCPU-minutes."]}}